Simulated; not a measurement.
{"formula": "Cu5Si", "space_group": "Amm2", "property": "optical response and colour of a metal", "method": {"name": "r²SCAN", "program": "dft", "known_error": "In our tests on 21 metals, its reflectance near 633 nm missed the measured one by 4 percentage points in the median, but by 19 to 28 in copper, TiN and AuAl₂, and in an earlier test by 38 in VN."}, "notes": ["The spectrum is that of independent particles, without local fields or spin–orbit coupling. The free electrons' damping isn't calculated, but taken as 0.1 eV. The transitions between bands are smeared by 0.1 eV, and their lifetimes, which would smooth peaks and dips, are left out.", "A reflectance is a flat surface's at normal incidence, and the colour is that of its mirror reflection in daylight. They and ε are means over polarisations. The film is free-standing and has that mean ε, and the sunlight is AM1.5G. The sphere is far smaller than the wavelength, and a value for a range is a mean over photon energy.", "r²SCAN puts the filled d bands of Cu too high, so any transitions from them begin too low, in a true metal by some tenths of an eV.", "The lowest plasmon is taken as the first energy at which ε₁ rises through zero with an ε₂ under 2, or under 5 if that zero is sharp. The strongest peak of energy loss can lie far higher. Over 8 eV ε₁ often grazes zero, so the plasmon can be many eV wide, and another zero could have counted. Its energy hasn't been tested against measurement."], "caution": "The crystal's structure or ground state is in some doubt; see the notes after the results.", "values": {"unscreened_plasma_energy_of_free_electrons_eV": 6.61, "least_unscreened_plasma_energy_over_polarisations_eV": 6.27, "polarisation_of_plasmon_and_onset": "along a", "lowest_plasmon_eV": 15.9, "interband_onset_eV": null, "reflectance_percent": {"450 nm": 62, "550 nm": 69, "633 nm": 71, "650 nm": 72}, "permittivity_at_633_nm": {"ε1": -14, "ε2": 18}, "interband_ε2": {"0.5 eV": 90, "0.75 eV": 52, "1 eV": 41, "1.25 eV": 29, "1.5 eV": 28, "2 eV": 17, "3 eV": 8.8, "5 eV": 6.5}, "plasmonic_quality_−ε1/ε2_at_633_nm": 0.78, "colour_CIELAB": {"L*": 86, "a*": 0, "b*": 5, "C*": 5}, "sunlight_absorbed_by_an_opaque_piece_percent": 27, "daylight_through_a_10_nm_film_percent": 25, "width_of_hyperbolic_range_eV": 0.0, "absorption_of_a_small_sphere_in_water_um2_per_um3": {"400 to 700 nm": 18, "700 to 1350 nm": 3.1}, "mean_interband_ε2_from_800_to_2500_nm": 44}, "structure": {"cell": {"a": 4.103, "b": 2.64, "c": 12.855}, "sites": [["Cu", "2a", 0, 0, 0], ["Cu", "2a", 0, 0, 0.3303], ["Cu", "2a", 0, 0, 0.6649], ["Cu", "2b", 0.5, 0, 0.1188], ["Cu", "2b", 0.5, 0, 0.448], ["Si", "2b", 0.5, 0, 0.7841]], "relaxed_in": "r²SCAN", "starting_structure": "a calculated one from the Alexandria database"}, "ground_state": {"method": "r²SCAN", "program": "dft", "energy_above_hull_meV_per_atom": 66, "magnetic_order": "none"}, "notes_on_the_results": {"notes": ["The free electrons' plasma energy is 6.61 eV (7.2 along a, 6.3 along b and 6.3 along c). The plasmon is given for light polarised along a, where the crystal conducts best. With the transitions between bands, the lowest plasmon lies at 15.90 eV, where that polarisation's ε₁ rises through zero and ε₂, with the free electrons' part, is 1.1.", "For light polarised along a, the ε₂ of the transitions between bands is already over 1 at 0.3 eV, the lowest energy that is looked at, so no onset is given. A clear window, in which it stays under 1 just above the plasmon, is looked for only where the plasmon lies under 5 eV.", "At 633 nm, depending on the polarisation, it reflects 67% along a, 76% along b and 70% along c, a contrast of 8 points by the unrounded values.", "The absorption of a small sphere of it in water has no strong, clear peak between 0.5 and 5 eV, but rises to 68 μm² per μm³ by 5 eV. The sphere's plasmon needs ε₁ near −3.5 and a small ε₂.", "From 5.01 eV to 5.33 eV, ε₁ is negative for one polarisation and positive for another. But to count as hyperbolic it has to be larger in size than ε₂ in both, and no such range is 0.05 eV wide. Within that stretch it comes nearest at 5.16 eV, where ε is −0.32 + 6.6i along a, 0.53 + 6.6i along b and −1.3 + 7.1i along c.", "The remaining notes are on the crystal's structure and ground state.", "Another structure of this formula, one from Alexandria in space group P-62m, lies 51 meV per atom below the crystal."]}, "run_times": {"this_property": ["r²SCAN single point with independent-particle optics (6 atoms, 972 k-points, 75 bands, k·p interpolation between the k-points): 86 s on 4 vCPUs (AMD EPYC)."]}}